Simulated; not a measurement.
{"formula": "Pd2CrSe6", "space_group": "C2/m", "property": "band gap", "method": {"name": "HSE06, without phonons or spin–orbit coupling", "program": "dft", "known_error": "In our tests HSE06 left no gap in two magnets that are measured to have one of about 1 eV or more."}, "notes": ["The calculation keeps the crystal's symmetry, so it could miss a gap that needs orbitals or charges to order, or atoms to pair.", "The remaining notes are on the crystal's structure and ground state.", "Without a U, r²SCAN+rVV10 can turn an insulating sulfide or selenide with moments into a metal, as r²SCAN did GaV₄S₈ in our tests, though most such metals had no gap in HSE06 either.", "r²SCAN+rVV10 can give a metal moments that are too large, or that the real one lacks, and can choose the wrong order."], "caution": "The crystal's structure or ground state is in some doubt; see the notes after the results.", "values": {"band_gap_eV": 0.0}, "structure": {"cell": {"a": 10.995, "b": 3.759, "c": 11.061, "beta": 122.23}, "sites": [["Pd", "4i", 0.3348, 0, 0.6694], ["Cr", "2a", 0, 0, 0], ["Se", "4i", 0.0996, 0, 0.4354], ["Se", "4i", 0.2395, 0, 0.2318], ["Se", "4i", 0.4278, 0, 0.0998]], "relaxed_in": "r²SCAN+rVV10", "starting_structure": "a calculated one from the Alexandria database"}, "ground_state": {"method": "r²SCAN+rVV10", "program": "dft", "energy_above_hull_meV_per_atom": 44, "band_gap_eV": 0.0, "magnetic_order": "ferromagnetic", "kind_of_order_is_decided_in_this_method": false}, "notes_on_the_results": {"notes": ["Neither spin has a gap at the Fermi level in HSE06.", "The remaining notes are on the crystal's structure and ground state.", "The magnetic order is undecided, since the lowest states are too close to rank with confidence."]}, "run_times": {"this_property": ["HSE06 single point with band energies, 2 runs (9 atoms, 100 k-points, bands at 8 k-points, spin-polarised): 60 to 75 s each on 16 vCPUs (AMD EPYC).", "PBEsol+U single point, 6 runs (9 atoms, 25 k-points, spin-polarised): 7 to 14 s each on 4 vCPUs (AMD EPYC), summing to 57 s.", "PBEsol+U search for the lowest filling of the orbitals (9 atoms, 25 k-points, spin-polarised, light settings): 7 s on 4 vCPUs (AMD EPYC).", "Together these used 40 vCPU-minutes."]}}